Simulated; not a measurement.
{"formula": "BaGa2O4", "space_group": "Ama2", "property": "a calculation that gave no result", "of": {"calculation": "a switching path"}, "method": {"name": "a switching path, for the crystal as relaxed in r²SCAN", "program": "The DFT code for the ground state"}, "notes": ["The remaining notes are on the crystal's structure and ground state.", "The gap in r²SCAN is typically 20 to 30% too narrow, by our tests."], "structure": {"cell": {"a": 8.887, "b": 9.323, "c": 5.334}, "sites": [["Ba", "4b", 0.25, 0.0035, 0], ["Ga", "8c", 0.053, 0.3276, 0.0229], ["O", "4a", 0, 0, 0.6642], ["O", "4b", 0.25, 0.3007, 0.1188], ["O", "8c", 0.0398, 0.3248, 0.6795]], "relaxed_in": "r²SCAN", "starting_structure": "a calculated one from the Open Quantum Materials Database"}, "ground_state": {"method": "r²SCAN", "program": "dft", "energy_above_hull_meV_per_atom": 11, "magnetic_order": "none"}, "notes_on_the_results": {"notes": ["The polarisation would be the change from a reference, a non-polar structure halfway to the reversed crystal, and each near one that DFT was given couldn't be relaxed, or changed too far as it relaxed. The search went on to far references, which take a large shear, or a shift of over 1.2 Å for some atom or 0.56 Å as a root mean square. Their paths' values are printed only for comparison, since a real crystal may well not switch by so long a route. A far one, in space group Cccm, lies 488 meV per atom above the crystal. Its unrelaxed path's barrier is 488 meV per atom, and it carries 28.5 μC/cm². A far one, in space group P2/m, lies 186 meV per atom above the crystal. Its unrelaxed path's barrier is 537 meV per atom, and it carries 47.9 μC/cm². Of six far references that were found, DFT was given only the two that a learned potential, PET-OMat, chose after relaxing each itself. No value here is the potential's.", "The remaining notes are on the crystal's structure and ground state.", "The crystal lies 11 meV per atom above another structure of this formula, one built by analogy with a form of BaFe₂O₄, in space group Cmc2_1."]}, "run_times": {"this_calculation": ["r²SCAN relaxation, 4 runs (14 atoms, 48 k-points): from 13 s (2 steps) to 33 s (8 steps) on 4 vCPUs (AMD EPYC), summing to 85 s.", "r²SCAN relaxation, 6 runs (14 atoms): from 8 s (48 k-points, 3 steps) to 18 s (196 k-points, 2 steps) on 16 vCPUs (AMD EPYC), summing to 89 s.", "r²SCAN single point, 2 runs (14 atoms): 19 s (180 k-points) and 20 s (192 k-points) on 4 vCPUs (AMD EPYC).", "The learned potential PET-OMat, screening of polarisation-switching paths (14 atoms, 6 paths): 28 s on 4 vCPUs (Intel Xeon).", "r²SCAN single point with band energies (14 atoms, 48 k-points, bands at 132 k-points): 11 s on 16 vCPUs (AMD EPYC).", "r²SCAN single point with band energies, 3 runs (14 atoms, 48 k-points): from 10 s (bands at 4 k-points) to 20 s (bands at 55 k-points) on 4 vCPUs (AMD EPYC), summing to 50 s.", "r²SCAN single point with Berry-phase polarisation, 21 runs (14 atoms): from 45 s (144 k-points) to 94 s (75 k-points) on 4 vCPUs (AMD EPYC), summing to 22 min.", "Together these used 2.1 vCPU-hours."]}}